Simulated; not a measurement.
{"formula": "NbB2", "space_group": "P6/mmm", "property": "relaxed structure and ground state", "method": {"name": "LAK", "program": "VASP 6.6.1", "in_general": "The crystal is relaxed with density functional theory in VASP, a plane-wave PAW code, using LAK, a meta-GGA functional, with spin. DFT starts from a learned potential's guess (PET-MAD or PET-OMat) where that lies near the starting structure, and from the starting structure too where the guess goes far. A few collinear magnetic orders are tried wherever a moment survives, and the relaxation keeps the starting symmetry unless such an order lowers it. All this is at 0 K, for perfectly ordered crystals, without zero-point energy, spin–orbit coupling, a Hubbard U or long-range dispersion forces. VASP gives the energies, forces and stresses, and our own optimiser moves the atoms and the cell, with the stress corrected for the finite cutoff."}, "values": {"volume_Å3_per_atom": 9.41, "density_g_per_cm3": 6.74, "formation_energy_eV_per_atom": -0.75, "band_gap_eV": 0.0, "magnetic_order": "none"}, "structure": {"cell": {"a": 3.113, "c": 3.363}, "sites": [["Nb", "1a", 0, 0, 0], ["B", "2d", "1/3", "2/3", 0.5]], "relaxed_in": "LAK", "starting_structure": "a calculated one from the Materials Project", "before_relaxation": {"space_group": "P6/mmm", "cell": {"a": 3.111, "c": 3.345}, "sites": [["Nb", "1a", 0, 0, 0], ["B", "2d", "1/3", "2/3", 0.5]]}}, "notes_on_the_results": {"notes": ["Relaxed NbB₂: space group P6/mmm, 3 atoms in the primitive cell, 9.41 Å³ per atom, 6.74 g/cm³", "Neighbours: Nb has 12 B at 2.46 Å and 8 Nb (6 at 3.11 and 2 at 3.36 Å). B has 3 B at 1.80 Å and 6 Nb at 2.46 Å.", "Formation energy: −0.750 eV per atom, from bcc Nb (space group Im-3m) and α-rhombohedral B (space group R-3m).", "Magnetism: no moments. No lower state came from starting with parallel spins.", "Band gap (LAK): none, so it is a metal. The density of states at the Fermi level, averaged over about 0.1 eV, is 0.34 per eV per atom."]}, "run_times": {"this_calculation": ["VASP, LAK single point, 3 runs (3 atoms, light settings): from 18 s (10×10×10 k-mesh) to 33 s (10×10×10 k-mesh, spin-polarised) on 4 vCPUs (Intel Xeon), summing to 74 s.", "The learned potential PET-OMat, finite-difference Hessian to precondition DFT's relaxation, 2 runs (3 atoms): 8 to 10 s each on 4 vCPUs (Intel Xeon).", "VASP, LAK relaxation, 2 runs (3 atoms): 65 s (900 k-points, 4 steps) and 2.2 min (4,624 k-points, 3 steps) on 4 vCPUs.", "VASP, LAK single point with band energies (3 atoms, 2,028 k-points, bands at 317 k-points): 78 s on 4 vCPUs (AMD EPYC).", "Together these used 24 vCPU-minutes."]}}